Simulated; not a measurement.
{"formula": "BaNi2Zn", "space_group": "Pmma", "property": "electric field gradients and quadrupole couplings", "method": {"name": "r²SCAN", "program": "our DFT code", "known_error": "In our tests on 74 crystals, 83 quadrupole couplings of various elements lay typically 10% from the measured ones, and within 25% four times in five, though small ones can be far off."}, "notes": ["The gradients are for atoms at rest. Vzz is the tensor's principal value of largest size. A coupling is the size of eQVzz/h, for the isotope's tabulated quadrupole moment Q (Stone, IAEA, INDC(NDS)-0833, 2021). A site's number counts its element's sites in the structure's order."], "caution": "Some of these results are doubtful; see the notes after them.", "values": {"sites": {"Ba": {"Vzz_1e21_V_per_m2": -1.84, "asymmetry": 0.86, "isotope": "137Ba", "quadrupole_coupling_size_MHz": 10.5, "highest_NQR_line_MHz": 5.88}, "Ni1": {"Vzz_1e21_V_per_m2": 2.23, "asymmetry": 0.17, "isotope": "61Ni", "quadrupole_coupling_size_MHz": 8.73, "highest_NQR_line_MHz": 4.39}, "Ni2": {"Vzz_1e21_V_per_m2": 2.1, "asymmetry": 0.47, "isotope": "61Ni", "quadrupole_coupling_size_MHz": 8.22, "highest_NQR_line_MHz": 4.26}, "Zn": {"Vzz_1e21_V_per_m2": -6.08, "asymmetry": 0.77, "Vzz_axis": "along c", "isotope": "67Zn", "quadrupole_coupling_size_MHz": 17.9, "highest_NQR_line_MHz": 4.93}}}, "structure": {"cell": {"a": 5.134, "b": 4.035, "c": 7.819}, "sites": [["Ba", "2e", 0.25, 0, 0.3185], ["Ni", "2b", 0, 0.5, 0], ["Ni", "2e", 0.25, 0, 0.9413], ["Zn", "2f", 0.25, 0.5, 0.7429]], "relaxed_in": "r²SCAN", "starting_structure": "a calculated one, made by putting other elements into a structure from the Materials Project or the Crystallography Open Database and relaxing it with the learned potential PET-OMat"}, "ground_state": {"method": "r²SCAN", "program": "our DFT code", "energy_above_hull_meV_per_atom": 18, "magnetic_order": "none"}, "notes_on_the_results": {"notes": ["The gradient at Ni1 and Ni2 is less sure than the known error says. In our repeats of gradients over 0.3 × 10²¹ V/m² that passed our other checks, our DFT code's and VASP's sizes differed by over a quarter at 17 of 48 sites of Ni and 12 of 44 of Ir, against 4% of all others.", "At Ba, Ni1 and Ni2, a coarser mesh of k-points may change the gradient by up to a quarter, or by 0.04 × 10²¹ V/m² where it is small.", "Where the asymmetry is near 1, Vzz's sign and axis say little.", "The remaining notes are on the crystal's structure and ground state.", "The crystal lies 18 meV per atom above another structure of this formula, one from OQMD in space group R-3m."]}, "run_times": {"this_property": ["Our DFT code, r²SCAN single point with electric field gradients, 2 runs (8 atoms): 18 s (1,188 k-points) and 31 s (2,496 k-points) on 16 vCPUs (AMD EPYC)."]}}